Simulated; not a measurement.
{"formula": "CuCrTiS4", "space_group": "Pnma", "property": "band gap", "method": {"name": "HSE06, without phonons or spin–orbit coupling", "program": "dft", "known_error": "In our tests on 44 magnetic insulators of 3d metals, HSE06 missed the measured gap, mostly an edge of absorption, by 0.7 eV on average, and was usually too wide."}, "notes": ["Whether the gap is direct is judged in the zone of the magnetic cell, which is twice as large as the crystal's primitive cell and folds its bands.", "HSE06 can open a false gap in a magnetic chalcogenide, pnictide or intermetallic compound of V, Cr, Fe, Co or Ni that is really a metal, or make a real gap far too wide: in one of our tests three times the measured one.", "The remaining notes are on the crystal's structure and ground state.", "r²SCAN can choose the wrong magnetic order, or give one to a crystal that really has none."], "caution": "The crystal's structure or ground state is in some doubt; see the notes after the results.", "structure": {"cell": {"a": 11.894, "b": 7.087, "c": 5.753}, "sites": [["Cu", "4c", 0.0951, 0.25, 0.4066], ["Cr", "4a", 0, 0, 0], ["Ti", "4c", 0.2489, 0.25, 0.0376], ["S", "4c", 0.0852, 0.25, 0.7892], ["S", "4c", 0.4179, 0.25, 0.2631], ["S", "8d", 0.168, 0.5081, 0.2426]], "relaxed_in": "r²SCAN", "starting_structure": "a calculated one from the Materials Project"}, "values": {"band_gap_eV": 1.03, "gap_type": "direct", "least_direct_gap_eV": 1.03}, "ground_state": {"method": "r²SCAN", "program": "dft", "energy_above_hull_meV_per_atom": 59, "band_gap_eV": 0.49, "magnetic_order": "antiferromagnetic"}, "notes_on_the_results": {"notes": ["The remaining notes are on the crystal's structure and ground state.", "The crystal lies 59 meV per atom above another structure of this formula, one from the Materials Project in space group Imma."]}, "run_times": {"this_property": ["HSE06 single point with band energies (56 atoms, 4 k-points, bands at 7 k-points, spin-polarised): 3.9 min on 32 vCPUs (Intel Xeon)."]}}